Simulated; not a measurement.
{"formula": "AuIn2", "space_group": "Fm-3m", "property": "sound speeds, the Debye temperature, and rough estimates of the thermal conductivity", "method": {"name": "Christoffel's equation for sound, starting from the crystal as relaxed in optB86b-vdW", "program": "VASP 6.6.1", "run_in": "optB86b-vdW", "by_quantity": ["Debye temperature, longitudinal speed of sound, transverse speed of sound: optB86b-vdW, from the elastic constants"], "in_general": "The elastic constants, from strained cells in the ground state's own method, give the speeds and the Debye temperature. Cahill's model gives the conductivity of a glass, and Slack's formula a rough one for the crystal, with no scattering calculated and the anharmonicity guessed from Poisson's ratio. In our test on 51 measured crystals, with r²SCAN's elastic constants, Slack's was typically off by a factor of 2.6, either way. The ground state's own program gives the stresses. Our own scripts fit the elastic constants to them, and apply the published formulas."}, "values": {"longitudinal_sound_speed_of_a_polycrystal_in_km/s": 2.95, "shear_sound_speed_of_a_polycrystal_in_km/s": 1.37, "Debye_mean_of_the_sound_speeds_in_km/s": 1.54, "highest_sound_speed_in_any_direction_in_km/s": 2.98, "lowest_sound_speed_in_any_direction_in_km/s": 1.32, "acoustic_impedance_of_a_polycrystal_in_MRayl": 28.9, "Debye_temperature_from_the_elastic_constants_in_K": 159, "least_lattice_thermal_conductivity_at_300_K_by_Cahill's_model_in_W/(m_K)": 0.37, "lattice_thermal_conductivity_at_300_K_by_Slack's_formula_in_W/(m_K)": null}, "structure": {"cell": {"a": 6.62}, "sites": [["Au", "4a", 0, 0, 0], ["In", "8c", 0.25, 0.25, 0.25]], "relaxed_in": "optB86b-vdW", "starting_structure": "a measured one from the Crystallography Open Database"}, "notes_on_the_results": {"notes": ["Sound, from the elastic constants by VASP's optB86b-vdW: in a polycrystal 2.95 km/s lengthwise and 1.37 in shear, from a bulk modulus of 60.8 GPa, a shear modulus of 18.4 GPa and a density of 9.77 g/cm³. Its acoustic impedance is 28.9 MRayl.", "The three waves' speeds in km/s are 2.93, 1.41 and 1.41 along a. Over all directions they range from 1.32 to 2.98.", "Debye temperature: 159 K, from a mean speed of 1.54 km/s, which is over the single crystal's directions and weights the slowest waves most.", "Cahill's model gives 0.37 W/(m K) at 300 K for the conductivity that its lattice would have as a glass, which is roughly the least that it could have.", "In optB86b-vdW it is a metal, whose electrons carry and scatter heat, so Slack's estimate is left out."]}, "run_times": {"this_calculation": ["The learned potential PET-OMat, finite-difference Hessian to precondition DFT's relaxation, 2 runs (3 atoms): 9 to 11 s each on 4 vCPUs (Intel Xeon).", "VASP, optB86b-vdW relaxation in a fixed cell for the elastic constants, 2 runs (3 atoms, 16×16×16 k-mesh): 4.6 min (2 steps) and 7.9 min (3 steps) on 16 vCPUs.", "Together these used 3.4 vCPU-hours."]}}